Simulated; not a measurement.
{"subject": "Diffusion of one Cl adatom on W(100)", "series": ["Adatoms on W(100), in which the adatom changes", "Cl adatoms on metals' bcc (100) faces, in which the substrate's metal changes"], "substrate": "The cell has W₉₆ and one adatom, in 12.65 × 12.65 Å at 90°, and is 23.4 Å high. It was cut from the bcc crystal (a = 3.162 Å in r²SCAN+rVV10), and its lowest 32 atoms are held. The clean slab was relaxed in each semilocal method, also from one random shake, after which it distorted by up to 0.27 Å in r²SCAN+rVV10 (which lowers the cell by 1.60 eV). Each method keeps its own lowest structure, and the others' began from r²SCAN+rVV10's. No other reconstruction was tried, whatever the real face does.", "method": {"r²SCAN+rVV10": "Plane-wave PAW in the DFT code, with a cutoff of 450 eV (the middle of a smooth one), 3 × 3 k-points centred on Γ, Gaussian smearing of 0.15 eV extrapolated to zero, and a dipole correction. Sites and saddles were run without spin, unless a test of each found a lower magnetic state. Each site and saddle is converged to 0.03 eV/Å on DFT's own forces, and each saddle's DFT curvature along its path is negative or nearly zero, unless a doubt says otherwise. Forces had an SCF tolerance of 1e-6 eV an atom, which is looser than the default. Each energy had the default, and the program's search for lower electronic states. In a magnetic slab that search keeps the order of the slab's moments.", "PBEsol": "Converged in the same way at its own lattice constant (-0.2%), with a cutoff of 420 eV. Its points began at r²SCAN+rVV10's, and it had no search of its own for other sites or paths.", "RPBE": "Converged in the same way at its own lattice constant (+1.1%), with a cutoff of 420 eV. r²SCAN+rVV10's points didn't give its barriers, so it had a search of its own, from those paths.", "search": "The learned potential PET-MAD-S v1.6.0 and then PET-OMat-S v1.0.0, corrected to this case's 30 r²SCAN+rVV10 points, proposed the structures. From 9 unlike places it found 3 sites and traced 3 paths between sites. Exchange with the surface's atoms isn't covered. Every energy here is DFT's, but which sites a saddle joins, and the stability of each point in other directions, rest on that corrected potential.", "left_out": "The energies have no zero-point or thermal part, and no spin–orbit coupling. The cell is neutral, and the surface has no defects but those named."}, "known_errors": ["Against 87 measured barriers on flat faces, mostly of metals, r²SCAN+rVV10's median error is 26% (0.08 eV), more often too high than too low, which misses our mark of 20%. Between cases that share an adatom or a substrate and differ by over 0.1 eV, it has the right order in 169 of 186 pairs, with a mean error of 47% of the mean difference. The measurements have errors too, and those of different laboratories sometimes differ severalfold. On the 67 that all three have, the median errors are 25% in r²SCAN+rVV10, 26% in PBEsol and 19% in RPBE.", "Against 26 measured adsorption energies of metal atoms, nearly all on metals, r²SCAN+rVV10's median error is 26% (0.53 eV; always guessing the measured median gives 15%), and it binds too strongly in 21. That misses our mark of 10%.", "A harder search from other starts, begun on another potential, was made for 24 random cases of this sort. It changed none of 31 barriers by over 0.03 eV, and 2 more had a value in only one of the searches. Rearranged structures are only met by chance, and it met one over 0.1 eV below the usual search's lowest in 1 of those cases. In one its lowest site was 1.6 eV (20%) higher.", "In 15 random cases on flat metals, two more layers with a finer k-mesh and more vacuum changed barriers by a mean of 0.01 eV (2% of their mean size) and at most 0.03 eV, and adsorption energies by a mean of 0.04 eV (1% or less of their mean size) and at most 0.14 eV. In 1 case the larger cell gave no barrier. In one more the two cells' lowest sites were unlike structures, 2.8 eV apart.", "In 11 random cases on flat metals, a wider cell changed barriers by a mean of 0.01 eV (3% of their mean size) and at most 0.07 eV, and adsorption energies by a mean of 0.04 eV (1% of their mean size) and at most 0.11 eV. In one more the two cells' lowest sites were unlike structures, 1.1 eV apart."], "meanings": "An adsorption energy is from the clean slab and the free atom, and is negative where the atom binds. A barrier for hopping is the highest saddle on the lowest route that was found from the adatom's lowest site to a copy of it, less that site's energy. A structure counts as rearranged, and not as a site, if an atom of the slab has left its place, or if the adatom lies over 2 Å below where it would touch the slab from above (by covalent radii).", "doubts": ["Some of these results are doubtful; see the notes after them."], "energies_eV": {"barrier for hopping, in the easiest direction": {"r²SCAN+rVV10": 0.379, "PBEsol": 0.343, "RPBE": 0.266}, "barrier for hopping, in any other direction": {"r²SCAN+rVV10": 0.41, "PBEsol": 0.417, "RPBE": 0.266}, "adsorption energy": {"r²SCAN+rVV10": -4.884, "PBEsol": -4.839, "RPBE": -4.221}}, "agreement_between_methods": ["The barrier for hopping spans 0.113 eV among these 3 methods, or 34% of their mean size.", "The adsorption energy spans 0.663 eV among these 3 methods, or 14% of their mean size.", "They agree on the sign of each energy that more than one of them gives."], "rates_per_second": {"about": "At 25, 100, 250 and 400 °C, for crossing one copy of that saddle from the site that its barrier counts from, by transition-state theory with no tunnelling or recrossing. Every method takes r²SCAN+rVV10's prefactors, which treat the adatom alone, on a held slab, as a quantum harmonic oscillator. The prefactors haven't been checked against measurements, and an error of 0.1 eV in a barrier changes a rate 49-fold at 25 °C and 5.6-fold at 400 °C.", "hopping, in the easiest direction": {"prefactor": "5.7e12, 5.6e12, 5.6e12, 5.6e12 (from vibrations of 2.2, 4.3 and 8.1 THz at the site, and 1.9 and 7.3 THz across the saddle)", "r²SCAN+rVV10": "2.2e6, 4.3e7, 1.2e9, 8.1e9", "PBEsol": "9.1e6, 1.3e8, 2.8e9, 1.5e10", "RPBE": "1.8e8, 1.4e9, 1.5e10, 5.7e10", "fastest_over_slowest": "81, 34, 12, 7"}, "hopping, in any other direction": {"prefactor": "7.1e12, 7.1e12, 7.1e12, 7.1e12 (from vibrations of 2.2, 4.3 and 8.1 THz at the site, and 1.2 and 9.4 THz across the saddle)", "r²SCAN+rVV10": "8.3e5, 2.0e7, 7.9e8, 6.0e9", "PBEsol": "6.3e5, 1.6e7, 6.8e8, 5.3e9", "RPBE": "2.3e8, 1.8e9, 1.9e10, 7.2e10", "fastest_over_slowest": "3.6e2, 1.1e2, 28, 14"}}, "routes_in_r²SCAN+rVV10": {"barrier for hopping, in the easiest direction": "On the corrected potential the route has 2 moves, of 2.2 and 2.2 Å, and advances by (-3.2, 3.2) Å.", "barrier for hopping, in any other direction": "On the corrected potential the route has 2 moves, of 2.2 and 2.2 Å, and advances by (3.2, 3.2) Å."}, "sites_and_saddles_in_r²SCAN+rVV10": {"lowest site": {"place": "a bridge", "nearest_neighbours_A": "2 W at 2.48", "height_over_the_clean_slab's_outermost_atom_A": 2.13, "most_displaced_atom_of_the_slab": "W, by 0.07 Å", "adatom's_Bader_charge_e": -0.65, "adatom's_Hirshfeld_moment_muB": 0.0, "cell's_moment_muB": 0.47, "change_in_the_work_function_eV": 0.02, "atoms_around_the_adatom_A": "Cl 0.00 0.00 0.00; W 0.19 1.37 -2.06; W -0.19 -1.37 -2.06; W 1.60 -0.01 -3.61; W -1.60 0.01 -3.61; W 3.01 1.80 -2.14; W -3.02 -1.80 -2.14"}, "saddle of the hop in the easiest direction": {"energy_over_the_lowest_site_eV": 0.379, "place": "0.7 Å from a fourfold hollow", "nearest_neighbours_A": "1 W at 2.45, 1 W at 2.94", "height_over_the_clean_slab's_outermost_atom_A": 1.92, "most_displaced_atom_of_the_slab": "W, by 0.11 Å", "adatom's_Bader_charge_e": -0.67, "adatom's_Hirshfeld_moment_muB": 0.0, "cell's_moment_muB": 0.21, "change_in_the_work_function_eV": 0.01, "adatom's_rough_share_of_the_motion_along_the_path": 0.91, "atoms_around_the_adatom_A": "Cl 0.00 0.00 0.00; W -1.40 -0.71 -1.89; W 2.02 -0.96 -1.91; W -1.06 2.10 -1.91; W 0.32 0.71 -3.45; W 1.75 2.50 -1.92; W 0.26 -2.42 -3.40"}, "saddle of the hop in another direction": {"energy_over_the_lowest_site_eV": 0.41, "place": "the site atop an atom", "nearest_neighbours_A": "1 W at 2.32", "height_over_the_clean_slab's_outermost_atom_A": 2.4, "most_displaced_atom_of_the_slab": "W, by 0.09 Å", "adatom's_Bader_charge_e": -0.62, "adatom's_Hirshfeld_moment_muB": 0.0, "cell's_moment_muB": 6.95, "change_in_the_work_function_eV": 0.1, "adatom's_rough_share_of_the_motion_along_the_path": 0.99, "atoms_around_the_adatom_A": "Cl 0.00 0.00 0.00; W 0.03 -0.02 -2.31; W -2.81 -0.39 -2.42; W 0.39 2.82 -2.42; W 0.39 -3.59 -2.40; W 3.59 -0.39 -2.40; W -1.40 1.40 -3.87"}, "other site 1": {"energy_over_the_lowest_site_eV": 0.264, "place": "a bridge", "nearest_neighbours_A": "2 W at 2.53", "height_over_the_clean_slab's_outermost_atom_A": 1.94, "most_displaced_atom_of_the_slab": "W, by 0.12 Å", "adatom's_Bader_charge_e": -0.67, "adatom's_Hirshfeld_moment_muB": 0.0, "cell's_moment_muB": 13.39, "change_in_the_work_function_eV": 0.01, "atoms_around_the_adatom_A": "Cl 0.00 0.00 0.00; W 1.66 -0.13 -1.90; W -1.67 0.14 -1.90; W -0.02 -1.57 -3.44; W 0.02 1.58 -3.44; W 1.40 -3.01 -1.96; W -1.40 3.02 -1.96; W -1.44 -3.40 -1.94; W 1.43 3.41 -1.94"}}, "in_the_other_searches": {"RPBE": {"lowest site": {"place": "a bridge", "nearest_neighbours_A": "2 W at 2.52", "size_of_the_adatom's_moment_muB": 0.0}, "saddle of the easiest hop": {"place": "0.3 Å from the site atop an atom", "nearest_neighbours_A": "1 W at 2.35", "size_of_the_adatom's_moment_muB": 0.0}}}, "clean_surface": {"work_function_eV": {"r²SCAN+rVV10": 4.43, "PBEsol": 4.42, "RPBE": 4.17}, "top_layer's_d_band_centre_from_the_Fermi_level_eV": {"r²SCAN+rVV10": {"W": 0.11}}, "largest_Hirshfeld_moment_of_an_atom_muB": {"r²SCAN+rVV10": 0.47, "PBEsol": 0.0, "RPBE": 0.0}}, "free_atom": {"moment_muB": {"r²SCAN+rVV10": 1.0, "PBEsol": 1.0, "RPBE": 1.0}}, "notes_on_the_results": {"doubts": ["The search in RPBE ended with a site or path that DFT hadn't converged and that might change a barrier.", "The separate search in RPBE gave a lower barrier for hopping in the easiest direction. Its saddle isn't quite r²SCAN+rVV10's, so the difference may be a missed path's, and not the functional's.", "The separate search in RPBE gave a lower barrier for hopping in any other direction. Its saddle isn't quite r²SCAN+rVV10's, so the difference may be a missed path's, and not the functional's.", "For the clean slab, the program warned in r²SCAN+rVV10 that a lower electronic state was seen but not reached.", "The clean slab is magnetic in r²SCAN+rVV10 (up to 0.47 μB on an atom), but not in PBEsol and RPBE. That magnetism may be an error of the functional, which its values then carry."]}, "run_times": ["r²SCAN+rVV10 relaxation of a bulk metal in the DFT code (1 atoms): 9 s on 8 vCPUs (AMD EPYC).", "r²SCAN+rVV10 relaxation of a clean slab (96 atoms): 1,709 s on 16 vCPUs (AMD EPYC).", "search for sites and paths on the learned potential PET-MAD-S v1.6.0 (97 atoms): 302 s on 8 vCPUs (AMD EPYC).", "r²SCAN+rVV10 single points that steer the search in the DFT code, 5 runs (97 atoms): 159 to 364 s each on 16 vCPUs (AMD EPYC, Intel Xeon, Intel Xeon 6975P-C, Intel Xeon Platinum 8488C).", "search for sites and paths on the learned potential PET-OMat-S v1.0.0, corrected to the DFT points so far, 12 runs (97 atoms): 126 to 1,961 s each on 8 vCPUs (AMD EPYC, Intel Xeon).", "r²SCAN+rVV10 points that settle a minimum, and its search for lower states, in the DFT code, 3 runs (97 atoms): 4,983 to 15,733 s each on 16 vCPUs (Intel Xeon).", "r²SCAN+rVV10 points that settle a saddle, and its search for lower states, in the DFT code, 3 runs (97 atoms): 10,722 to 12,720 s each on 16 vCPUs (AMD EPYC, Intel Xeon).", "r²SCAN+rVV10 single point of a clean slab, with the search for lower states, in the DFT code (96 atoms): 4,902 s on 16 vCPUs (AMD EPYC).", "r²SCAN+rVV10 states of a free atom in the DFT code (1 atoms): 175 s on 8 vCPUs (AMD EPYC).", "r²SCAN+rVV10 single points for the adatom's vibrations in the DFT code, 3 runs (97 atoms): 2,449 to 3,999 s each on 16 vCPUs (Intel Xeon).", "PBEsol relaxation of a bulk metal in the DFT code (1 atoms): 8 s on 8 vCPUs (AMD EPYC).", "PBEsol relaxation of a clean slab, 2 runs (96 atoms): 51 to 537 s each on 16 vCPUs (AMD EPYC).", "PBEsol single point of a clean slab, with the search for lower states, in the DFT code (96 atoms): 509 s on 16 vCPUs (AMD EPYC).", "PBEsol states of a free atom in the DFT code (1 atoms): 29 s on 8 vCPUs (AMD EPYC).", "PBEsol points that settle a minimum, and its search for lower states, in the DFT code, 2 runs (97 atoms): 843 to 1,481 s each on 16 vCPUs (Intel Xeon).", "PBEsol points that settle a saddle, and its search for lower states, in the DFT code, 2 runs (97 atoms): 974 to 1,644 s each on 16 vCPUs (Intel Xeon).", "RPBE relaxation of a bulk metal in the DFT code (1 atoms): 7 s on 8 vCPUs (AMD EPYC).", "RPBE relaxation of a clean slab, 2 runs (96 atoms): 40 to 506 s each on 16 vCPUs (AMD EPYC).", "RPBE single point of a clean slab, with the search for lower states, in the DFT code (96 atoms): 444 s on 16 vCPUs (AMD EPYC).", "RPBE states of a free atom in the DFT code (1 atoms): 31 s on 8 vCPUs (AMD EPYC).", "RPBE points that settle a minimum, and its search for lower states, in the DFT code, 3 runs (97 atoms): 747 to 1,783 s each on 16 vCPUs (AMD EPYC, Intel Xeon).", "RPBE points that settle a saddle, and its search for lower states, in the DFT code, 5 runs (97 atoms): 553 to 2,935 s each on 16 vCPUs (AMD EPYC, Intel Xeon).", "RPBE single points that steer the search in the DFT code, 6 runs (97 atoms): 86 to 543 s each on 16 vCPUs (AMD EPYC, AMD EPYC 9755, Intel Xeon).", "search for sites and paths on the learned potential PET-OMat-S v1.0.0, corrected to the DFT points so far, 13 runs (97 atoms): 808 to 2,348 s each on 16 vCPUs (AMD EPYC, Intel Xeon).", "RPBE single points that steer the search in the DFT code, 9 runs (97 atoms): 10 to 18 s each on one H100.", "RPBE points that settle a saddle, and its search for lower states, in the DFT code, 12 runs (97 atoms): 29 to 162 s each on one H100.", "RPBE points that settle a minimum, and its search for lower states, in the DFT code, 5 runs (97 atoms): 41 to 58 s each on one H100.", "r²SCAN+rVV10 single points for the adatom's vibrations in the DFT code (97 atoms): 111 s on one H100.", "PBEsol points that settle a saddle, and its search for lower states, in the DFT code (97 atoms): 42 s on one H100."]}